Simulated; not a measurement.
{"formula": "C12H14N2O2S2", "space_group": "P-1", "property": "band gap", "method": {"name": "HSE06, without phonons or spin–orbit coupling, but for the values that name the coupling", "program": "dft", "known_error": ""}, "notes": ["HSE06's band edges were sought on its k-mesh, at points where the ground state's bands lie at or near their edges, and where its own levels pointed to a narrower gap. So a place that symmetry doesn't fix is usually taken from those bands, and is only rough.", "Coordinates of k are in the reciprocal axes of the conventional cell."], "values": {"band_gap_eV": 3.7, "gap_type": "indirect, but nearly direct", "valence_top_at": "zone-boundary point k = (0, 0.5, −0.5)", "conduction_bottom_at": "near k = (0.12, −0.23, 0.06)", "least_direct_gap_eV": 3.71, "least_direct_gap_at": "near k = (0.03, −0.39, 0.26)", "band_gap_with_spin_orbit_eV": 3.7}, "structure": {"cell": {"a": 7.213, "b": 8.005, "c": 11.016, "alpha": 93.04, "beta": 94.95, "gamma": 101.7}, "sites": [["C", "2i", 0.0034, 0.3122, 0.3751], ["C", "2i", 0.0912, 0.3966, 0.2692], ["C", "2i", 0.1145, 0.2095, 0.5603], ["C", "2i", 0.1843, 0.364, 0.9458], ["C", "2i", 0.2445, 0.537, 0.9915], ["C", "2i", 0.2418, 0.1596, 0.77], ["C", "2i", 0.2567, 0.3301, 0.8383], ["C", "2i", 0.2766, 0.1802, 0.6382], ["C", "2i", 0.3615, 0.6322, 0.9181], ["C", "2i", 0.4435, 0.9187, 0.2031], ["C", "2i", 0.4546, 0.1855, 0.6043], ["C", "2i", 0.4756, 0.7736, 0.5165], ["H", "2i", 0.0201, 0.5826, 0.7981], ["H", "2i", 0.0785, 0.6089, 0.5771], ["H", "2i", 0.0897, 0.8123, 0.6522], ["H", "2i", 0.0909, 0.2674, 0.9898], ["H", "2i", 0.0994, 0.0832, 0.7766], ["H", "2i", 0.1833, 0.5202, 0.2995], ["H", "2i", 0.1757, 0.3164, 0.2256], ["H", "2i", 0.2019, 0.5903, 0.0743], ["H", "2i", 0.2743, 0.8465, 0.3377], ["H", "2i", 0.3551, 0.0273, 0.9122], ["H", "2i", 0.3504, 0.8269, 0.5287], ["H", "2i", 0.4304, 0.7656, 0.9305], ["H", "2i", 0.4343, 0.6346, 0.5201], ["H", "2i", 0.4147, 0.1807, 0.4085], ["O", "2i", 0.0501, 0.8291, 0.4137], ["O", "2i", 0.1595, 0.2864, 0.4591], ["N", "2i", 0.3792, 0.0664, 0.827], ["N", "2i", 0.4072, 0.8495, 0.3116], ["S", "2i", 0.2713, 0.988, 0.1194], ["S", "2i", 0.3983, 0.5123, 0.793]], "relaxed_in": "r²SCAN+rVV10", "starting_structure": "a measured one from the Crystallography Open Database"}, "ground_state": {"method": "r²SCAN+rVV10", "program": "dft", "energy_above_hull_meV_per_atom": 181, "band_gap_eV": 2.96, "magnetic_order": "none"}, "notes_on_the_results": {"notes": ["Spin–orbit coupling doesn't change the gap in r²SCAN on this structure, and so is taken not to change HSE06's.", "The remaining notes are on the crystal's structure and ground state.", "Its volume ends 7% smaller than in the measured structure from which it began. The calculation leaves out thermal and zero-point expansion.", "Another structure of this formula, in space group P-1 too, made of separate C₆H₇ONS molecules, lies 29 meV per atom below the crystal."]}, "run_times": {"this_property": ["HSE06 single point with band energies (64 atoms, 18 k-points, bands at 8 k-points): 43 s on 32 vCPUs (Intel Xeon).", "r²SCAN single point, 2 runs (64 atoms): 23 s (18 k-points) and 43 s (75 k-points) on 16 vCPUs (Intel Xeon).", "r²SCAN single point with band energies, 3 runs (64 atoms, 18 k-points): from 21 s (bands at 96 k-points) to 26 s (bands at 61 k-points) on 16 vCPUs, summing to 68 s.", "r²SCAN+SOC single point with band energies (64 atoms, 18 k-points, with a search for the band edges over many further k-points): 32 s on 16 vCPUs (Intel Xeon).", "Together these used 67 vCPU-minutes.", "Of these, the runs added for a study of the band edges with spin–orbit coupling (methods run: r²SCAN, r²SCAN+SOC) used 44 vCPU-minutes.", "A calculation may also rest on runs that weren't added for it."]}}